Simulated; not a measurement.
{"material": "amorphous SiO₂/largely crystalline HfO₂ with an oxide layer of 50% Be and 50% Zr", "family": "dipole layers between amorphous silica and largely crystalline hafnia", "design": {"dopant": "Zr", "codopant": "Be", "share": 50}, "added_cations_1e14_per_cm2": {"Be": 3.63, "Zr": 3.63}, "method": "Learned potentials made this structure. NEP89 quenched the two films, and PET-MAD relaxed them, and then, with every mass set to 25 u, melted the middle of the stack at 5000 K, held it at 3200 K for 4.5 ps, cooled it to 1400 K in 9 ps and then to 100 K, and relaxed it. r²SCAN at 500 eV (PAW, Γ point, dipole correction) then relaxed it for up to 12 steps, towards 0.12 eV/Å. Atoms tagged 0 stayed where the potentials put them, and those tagged 2 moved as one body. The undoped stacks' and crystalline oxides' values were calculated beforehand in the DFT code, with the same PAW files. A threshold shift is the vacuum step of a blank, which is the same stack with a layer of HfO₂, less this stack's.", "check_against_measurements": "This method missed its check: for six elements, differences between mean shifts were 0.32 V off, where 0.25 was allowed and predicting no change gives 0.44. That supports a large change's direction, and not its size. The other quantities are unchecked. No measured shift was compared for Be. No measured shift was compared for Zr.", "limits": "There is no silicon channel, gate metal or fixed charge, and the layer was put at the interface by hand. The potentials have no explicit long-range electrostatics. PET-MAD's energies favour large dipoles more than r²SCAN's do, so it probably exaggerates differences between layers. The slab's free faces can set its gap. The melt's height is fixed by an assumed volume for each oxide, which the added thickness mostly repeats.", "note": "This is one small glass. Its step scatters from glass to glass by 0.6 to 1.2 V, depending on the layer, so only the mean of many is a prediction. A state's shares are as the DFT code divides it among the atoms, and another division would give other shares.", "zero_of_the_shifts": "The blank only adds HfO₂ to HfO₂, which should shift nothing, yet its vacuum step lies 0.26 ± 0.05 V from that of the stack with no layer, for an unknown cause. So the zero of these shifts is unsure by about that much, and those from the blank were mostly more negative than the measured ones.", "threshold_shift_of_all_cells_V": {"mean": 0.034, "standard_error": 0.067, "cells": 128, "mean_from_the_stack_with_no_layer": 0.299}, "r2SCAN": {"vacuum_step_hafnia_less_silica_eV": -1.067, "slab_gap_eV": 4.243, "highest_filled_state_shares": {"O": 0.94, "Si": 0.0, "Hf": 0.05, "Be": 0.0, "Zr": 0.0}, "lowest_empty_state_shares": {"O": 0.37, "Si": 0.0, "Hf": 0.31, "Be": 0.0, "Zr": 0.32}, "threshold_shift_V": -0.035, "largest_force_left_eV_per_angstrom": 0.061, "dopants": {"Be": {"effective_coordination_number": 3.35, "oxygen_bond_angstrom": 1.582, "share_of_its_oxygens_on_Si": 0.42, "share_of_its_oxygens_on_Hf": 0.5}, "Zr": {"effective_coordination_number": 5.6, "oxygen_bond_angstrom": 2.102, "share_of_its_oxygens_on_Si": 0.14, "share_of_its_oxygens_on_Hf": 0.82}}, "Si_O_Si_bridges": 44, "oxygens_on_one_Si": 8, "O_O_bonds": 0}, "structure_from_the_learned_potentials": {"cell_angstrom": [10.5, 10.5, 28.0], "elements": "O Si O Si O O Si Si O Si O Si O O O O Si O O O O Si Si O O O Si O O O O O Si O O O O Si O O O O Si O O Si Si Si O O O Si O O Si O O O O O O Si Si O O O O O Si Si Si Si O O O O O Hf O Hf O Hf O O O O Hf O O O Hf O O O Hf Hf O O O O O Hf O O O Hf O O O O O Hf Hf Hf Hf Hf Hf O O Hf O O O O Hf Hf O Hf O O Hf O Hf O O O O Hf Hf Hf O O O O O O Be Be O O Be O O O O O O Be O O Zr Zr Zr Zr", "tags": "11000111100000111010100001100110101010001001010000001100100111111111110012121112111122121221121111122122122212211212212221221212222211112212121111111111111111111111", "positions_angstrom": [[7.141, 9.988, 12.9], [6.722, 1.059, 12.491], [5.775, 4.204, 5.32], [0.482, 7.724, 5.964], [7.397, 4.171, 7.33], [2.907, 3.811, 9.767], [5.766, 0.91, 9.756], [4.151, 7.867, 11.474], [6.174, 1.888, 13.706], [7.151, 4.893, 5.883], [1.87, 5.605, 8.199], [2.647, 4.184, 8.209], [4.549, 8.046, 6.221], [10.038, 4.964, 7.195], [6.594, 2.265, 9.317], [7.084, 5.476, 10.522], [6.292, 6.587, 9.636], [0.224, 9.252, 5.419], [7.483, 7.704, 9.523], [6.677, 8.81, 7.334], [5.55, 0.999, 11.35], [1.114, 0.074, 5.872], [10.056, 5.0, 5.564], [2.691, 8.866, 8.125], [0.391, 0.531, 7.24], [1.045, 4.453, 11.514], [2.484, 3.733, 11.336], [0.072, 7.45, 7.539], [1.223, 1.496, 5.091], [10.189, 5.837, 9.688], [0.186, 1.321, 11.849], [8.544, 4.627, 5.059], [3.13, 9.943, 9.328], [0.797, 4.043, 5.083], [2.582, 2.186, 11.737], [3.434, 2.932, 5.375], [6.802, 10.179, 9.573], [5.918, 7.465, 6.852], [4.088, 4.281, 7.474], [10.306, 6.548, 5.081], [2.852, 7.166, 12.198], [8.363, 1.619, 7.425], [0.286, 5.98, 8.22], [9.429, 3.411, 10.538], [2.669, 10.062, 5.925], [7.642, 5.946, 12.014], [9.507, 0.617, 8.047], [7.537, 9.067, 8.68], [5.611, 6.534, 8.145], [2.092, 7.518, 5.912], [8.942, 9.605, 8.152], [4.738, 3.371, 6.278], [8.1, 1.578, 11.796], [9.659, 1.077, 9.568], [7.131, 2.637, 7.815], [1.788, 3.089, 7.337], [4.28, 7.705, 17.442], [5.706, 2.26, 7.048], [6.842, 6.506, 5.916], [1.591, 6.164, 14.022], [4.355, 0.501, 9.001], [9.438, 1.843, 10.956], [3.048, 5.857, 13.34], [5.026, 6.849, 10.62], [3.359, 4.564, 12.424], [3.699, 9.016, 10.503], [4.954, 8.437, 12.753], [1.91, 0.248, 10.039], [1.718, 0.82, 11.588], [10.094, 4.818, 10.943], [1.808, 2.898, 5.699], [3.081, 8.616, 6.559], [8.759, 7.076, 14.548], [2.025, 8.987, 22.937], [8.771, 4.968, 15.641], [5.525, 8.985, 22.932], [9.168, 5.518, 19.236], [0.257, 6.965, 18.852], [9.17, 8.163, 19.304], [3.776, 2.588, 22.499], [0.733, 8.327, 15.278], [3.755, 0.999, 18.694], [5.229, 2.437, 18.457], [2.132, 7.89, 18.903], [3.778, 4.057, 21.108], [7.278, 4.056, 21.117], [1.708, 8.507, 13.538], [2.034, 6.544, 22.881], [9.513, 7.261, 17.12], [0.275, 4.06, 21.12], [7.275, 2.583, 22.503], [0.542, 9.656, 17.601], [5.544, 0.033, 19.267], [9.025, 6.543, 22.888], [3.622, 6.424, 18.8], [1.773, 4.075, 17.601], [7.069, 8.464, 17.919], [8.949, 0.316, 19.191], [1.869, 5.285, 19.286], [2.029, 3.736, 22.928], [7.279, 1.331, 20.917], [5.583, 9.134, 16.81], [3.784, 6.586, 20.922], [0.268, 1.334, 20.922], [8.145, 2.229, 15.29], [5.528, 5.175, 21.405], [0.273, 9.306, 21.123], [7.278, 6.584, 20.926], [6.011, 8.011, 15.194], [3.774, 9.305, 21.116], [9.023, 3.735, 22.936], [0.372, 1.137, 18.634], [10.487, 6.242, 15.511], [3.777, 7.837, 22.509], [5.734, 4.195, 17.534], [0.275, 7.839, 22.516], [9.025, 5.176, 21.412], [2.035, 0.209, 19.38], [5.527, 1.292, 22.869], [7.276, 7.836, 22.513], [3.774, 1.331, 20.917], [0.063, 3.132, 18.37], [7.278, 9.303, 21.118], [5.527, 6.541, 22.882], [9.019, 9.339, 17.508], [0.274, 2.588, 22.507], [1.439, 6.464, 17.018], [5.526, 10.419, 21.4], [0.278, 6.586, 20.931], [9.023, 8.987, 22.941], [2.024, 10.423, 21.405], [5.523, 3.734, 22.929], [7.617, 6.73, 18.84], [9.612, 1.194, 16.947], [6.128, 3.971, 15.58], [2.353, 2.184, 17.782], [2.024, 1.296, 22.873], [9.024, 10.423, 21.406], [7.059, 1.361, 18.759], [2.029, 5.176, 21.406], [7.606, 3.185, 18.003], [9.022, 1.293, 22.88], [4.327, 6.24, 14.216], [5.571, 5.581, 19.277], [3.746, 4.778, 17.494], [2.166, 10.244, 12.689], [8.345, 0.817, 15.916], [6.773, 2.757, 14.77], [9.231, 5.594, 12.054], [0.585, 4.218, 16.02], [4.602, 7.798, 14.395], [7.071, 0.332, 17.007], [6.825, 5.895, 17.158], [6.916, 5.193, 13.215], [3.793, 10.205, 17.138], [3.285, 8.567, 14.967], [8.725, 9.821, 15.44], [6.43, 8.684, 12.519], [7.476, 7.584, 12.287], [10.422, 8.729, 12.681], [7.017, 5.933, 15.08], [8.803, 8.832, 13.692], [2.223, 8.592, 16.83], [9.226, 3.282, 16.686]]}, "structure_after_r2SCAN": {"cell_angstrom": [10.5, 10.5, 28.0], "elements": "O Si O Si O O Si Si O Si O Si O O O O Si O O O O Si Si O O O Si O O O O O Si O O O O Si O O O O Si O O Si Si Si O O O Si O O Si O O O O O O Si Si O O O O O Si Si Si Si O O O O O Hf O Hf O Hf O O O O Hf O O O Hf O O O Hf Hf O O O O O Hf O O O Hf O O O O O Hf Hf Hf Hf Hf Hf O O Hf O O O O Hf Hf O Hf O O Hf O Hf O O O O Hf Hf Hf O O O O O O Be Be O O Be O O O O O O Be O O Zr Zr Zr Zr", "tags": "11000111100000111010100001100110101010001001010000001100100111111111110012121112111122121221121111122122122212211212212221221212222211112212121111111111111111111111", "positions_angstrom": [[7.218, 9.91, 12.886], [6.784, 0.979, 12.5], [5.775, 4.204, 5.32], [0.482, 7.724, 5.964], [7.397, 4.171, 7.33], [2.924, 3.767, 9.746], [5.777, 0.905, 9.777], [4.209, 7.818, 11.471], [6.275, 1.794, 13.741], [7.151, 4.893, 5.883], [1.87, 5.605, 8.199], [2.647, 4.184, 8.209], [4.549, 8.046, 6.221], [10.038, 4.964, 7.195], [6.591, 2.265, 9.316], [7.14, 5.444, 10.496], [6.32, 6.557, 9.632], [0.224, 9.252, 5.419], [7.486, 7.701, 9.521], [6.677, 8.81, 7.334], [5.591, 0.959, 11.376], [1.114, 0.074, 5.872], [10.056, 5.0, 5.564], [2.691, 8.866, 8.125], [0.391, 0.531, 7.24], [1.089, 4.414, 11.492], [2.52, 3.682, 11.316], [0.072, 7.45, 7.539], [1.223, 1.496, 5.091], [10.198, 5.805, 9.685], [0.219, 1.262, 11.864], [8.544, 4.627, 5.059], [3.163, 9.907, 9.348], [0.797, 4.043, 5.083], [2.611, 2.139, 11.731], [3.434, 2.932, 5.375], [6.813, 10.181, 9.565], [5.918, 7.465, 6.852], [4.088, 4.281, 7.474], [10.306, 6.548, 5.081], [2.908, 7.119, 12.19], [8.363, 1.619, 7.425], [0.286, 5.98, 8.22], [9.464, 3.368, 10.551], [2.669, 10.062, 5.925], [7.686, 5.871, 12.005], [9.507, 0.617, 8.047], [7.537, 9.067, 8.68], [5.611, 6.534, 8.145], [2.092, 7.518, 5.912], [8.942, 9.605, 8.152], [4.738, 3.371, 6.278], [8.139, 1.519, 11.782], [9.699, 1.061, 9.564], [7.131, 2.637, 7.815], [1.788, 3.089, 7.337], [4.484, 7.529, 17.446], [5.706, 2.26, 7.048], [6.842, 6.506, 5.916], [1.681, 6.067, 14.008], [4.361, 0.499, 9.029], [9.483, 1.8, 10.966], [3.129, 5.79, 13.309], [5.064, 6.77, 10.633], [3.424, 4.509, 12.376], [3.795, 8.959, 10.474], [5.02, 8.378, 12.747], [1.936, 0.161, 10.091], [1.756, 0.763, 11.625], [10.133, 4.775, 10.934], [1.808, 2.898, 5.699], [3.081, 8.616, 6.559], [8.905, 6.935, 14.548], [2.246, 8.793, 22.936], [8.958, 4.803, 15.636], [5.746, 8.791, 22.932], [9.384, 5.346, 19.225], [0.46, 6.799, 18.871], [9.381, 7.994, 19.317], [3.997, 2.394, 22.498], [0.912, 8.192, 15.342], [3.96, 0.839, 18.704], [5.446, 2.272, 18.487], [2.348, 7.707, 18.922], [3.999, 3.863, 21.107], [7.498, 3.862, 21.116], [1.818, 8.442, 13.59], [2.255, 6.35, 22.881], [9.685, 7.098, 17.133], [0.496, 3.866, 21.12], [7.496, 2.389, 22.503], [0.745, 9.482, 17.634], [5.755, -0.15, 19.261], [9.246, 6.349, 22.888], [3.833, 6.24, 18.799], [1.981, 3.906, 17.585], [7.281, 8.297, 17.919], [9.161, 0.137, 19.194], [2.091, 5.093, 19.283], [2.25, 3.542, 22.928], [7.5, 1.137, 20.917], [5.776, 8.973, 16.837], [4.005, 6.391, 20.922], [0.489, 1.14, 20.922], [8.322, 2.066, 15.287], [5.749, 4.98, 21.404], [0.494, 9.112, 21.122], [7.499, 6.39, 20.926], [6.165, 7.881, 15.177], [3.995, 9.111, 21.116], [9.244, 3.54, 22.936], [0.585, 0.971, 18.64], [10.648, 6.098, 15.532], [3.998, 7.642, 22.509], [5.947, 4.025, 17.558], [0.496, 7.645, 22.516], [9.246, 4.981, 21.412], [2.249, 0.042, 19.382], [5.748, 1.097, 22.868], [7.496, 7.642, 22.512], [3.995, 1.136, 20.916], [0.273, 2.959, 18.355], [7.498, 9.109, 21.118], [5.748, 6.347, 22.882], [9.225, 9.176, 17.51], [0.495, 2.393, 22.506], [1.618, 6.296, 17.03], [5.747, 10.225, 21.399], [0.498, 6.392, 20.93], [9.244, 8.793, 22.94], [2.245, 10.229, 21.405], [5.744, 3.539, 22.929], [7.835, 6.565, 18.838], [9.797, 1.017, 16.954], [6.322, 3.828, 15.598], [2.563, 2.014, 17.782], [2.245, 1.101, 22.873], [9.245, 10.229, 21.406], [7.266, 1.192, 18.764], [2.249, 4.982, 21.406], [7.815, 3.014, 17.997], [9.242, 1.098, 22.879], [4.41, 6.155, 14.177], [5.791, 5.392, 19.274], [3.958, 4.602, 17.498], [2.227, 10.206, 12.738], [8.512, 0.658, 15.935], [6.943, 2.612, 14.798], [9.28, 5.548, 12.047], [0.775, 4.065, 16.016], [4.728, 7.688, 14.404], [7.255, 0.18, 17.009], [7.015, 5.747, 17.16], [6.995, 5.097, 13.212], [3.992, 10.032, 17.165], [3.437, 8.468, 14.977], [8.892, 9.669, 15.439], [6.494, 8.609, 12.547], [7.525, 7.5, 12.302], [10.521, 8.633, 12.749], [7.205, 5.78, 15.098], [8.87, 8.7, 13.697], [2.428, 8.442, 16.864], [9.438, 3.104, 16.67]]}, "run_times": ["melt and quench of 2 cells with the learned potential PET-MAD, 64 runs (164 atoms): 2,131 to 5,766 s each on 4 vCPUs (AMD EPYC, Intel Xeon).", "r²SCAN relaxation, 128 runs (164 atoms): 101 to 643 s each on 16 vCPUs (AMD EPYC, Intel Xeon).", "HSE06 single point, 4 runs (164 atoms): 531 to 794 s each on 16 vCPUs (AMD EPYC, Intel Xeon)."]}